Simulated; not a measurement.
{"formula": "Ca2RhIrO6", "space_group": "C2/m", "property": "magnetic moments under pressure", "method": {"name": "r²SCAN, from cells of slightly less and more volume with the shape and atoms relaxed, at 0 K", "program": "dft", "known_error": "In our tests of r²SCAN on three strongly magnetic metals, the net moment's fall with pressure was within 12% of the measured one in two of them, but three times too small in YFe₂, and in 29 crystals whose d ln m/d ln V was 1 or more, another meta-GGA found no magnetic order in half, and typically differed by a factor of two in the rest."}, "notes": ["The values leave out spin–orbit coupling.", "The remaining notes are on the crystal's structure and ground state.", "Without a U, r²SCAN can turn an insulating oxide or halide with moments into a metal.", "The magnetic orders were compared without spin–orbit coupling, which is strong on Rh and Ir, and can change which is lowest.", "r²SCAN can give a metal moments that are too large, or that the real one lacks, and can choose the wrong order."], "caution": "The crystal's structure or ground state is in some doubt; see the notes after the results.", "structure": {"cell": {"a": 9.786, "b": 3.139, "c": 7.299, "beta": 90.09}, "sites": [["Ca", "4i", 0.2491, 0, 0.2427], ["Rh", "2a", 0, 0, 0], ["Ir", "2c", 0, 0, 0.5], ["O", "4i", 0.0772, 0, 0.7465], ["O", "4i", 0.3728, 0, 0.9492], ["O", "4i", 0.375, 0, 0.5526]], "relaxed_in": "r²SCAN", "starting_structure": "a calculated one from the Materials Project"}, "values": {"log_moment_slope_with_log_volume": 0.05, "hydrostatic_bulk_modulus_GPa": 173}, "ground_state": {"method": "r²SCAN", "program": "dft", "energy_above_hull_meV_per_atom": 5, "magnetic_order": "ferromagnetic", "kind_of_order_is_decided_in_this_method": false}, "notes_on_the_results": {"notes": ["With 2% less and more volume (steps of 0.02 in ln V), and the shape and atoms relaxed, in the same magnetic order, the pressure changes by +3.61 and −3.29 GPa, which is a bulk modulus of 173 GPa. Each 1% of volume changes a by 0.48%, b by 0.26% and c by 0.26%, and the angles too.", "The integral of the spin density's size, which is 0.21 μB per atom, changes by −0.10% when squeezed and by +0.10% when stretched, so d ln m/d ln V is 0.05. The net moment doesn't change.", "The remaining notes are on the crystal's structure and ground state.", "The magnetic order is undecided, since the lowest states are too close to rank with confidence.", "Spin–orbit coupling takes the ground state's density of states at the Fermi level from 0.23 to 0.28 per eV per atom."]}, "run_times": {"this_property": ["r²SCAN relaxation in a fixed cell, 7 runs (10 atoms, 800 k-points, spin-polarised): from 18 s (2 steps) to 38 s (4 steps) on 16 vCPUs (AMD EPYC), summing to 3.1 min."]}}